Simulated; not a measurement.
{"formula": "TaNbPt2Ga2", "space_group": "Pm", "property": "Bader charges", "method": {"name": "r²SCAN, with Bader's analysis of the density", "program": "our DFT code", "known_error": "In our tests on over 100 crystals, our DFT code's and VASP's mean charges of an element differed by 0.01 e in the median, and by about 0.3 e at most, in perchlorates, where our DFT code's match a calculation with all the electrons."}, "notes": ["Sites are numbered by element in the order of the structure's list, and are given only where an element's atoms differ by 0.05 e or more.", "A Bader charge is not an oxidation state: in a salt it's usually smaller, and in an alloy it also counts how the atoms share the space.", "Our own script averages the atoms' charges, and gives any maximum of the density on a bond between two like atoms of a non-metal or metalloid to those atoms.", "The values leave out spin–orbit coupling.", "The remaining notes are on the crystal's structure and ground state.", "In an intermetallic compound, boride, carbide or silicide of a transition metal, the gap in r²SCAN can be too wide as well as too narrow.", "With spin–orbit coupling a gap in r²SCAN is usually too narrow, so it needn't be nearer the real one than the gap without."], "caution": "The crystal's structure or ground state is in some doubt; see the notes after the results.", "structure": {"cell": {"a": 8.517, "b": 4.259, "c": 12.776, "beta": 109.47}, "sites": [["Ta", "1a", 0, 0, 0], ["Ta", "1a", 0.2501, 0, 0.5001], ["Ta", "1a", 0.5, 0, 1], ["Ta", "1b", 0.125, 0.5, 0.75], ["Nb", "1a", 0.7499, 0, 0.5], ["Nb", "1b", 0.3751, 0.5, 0.25], ["Nb", "1b", 0.625, 0.5, 0.75], ["Nb", "1b", 0.875, 0.5, 0.25], ["Pt", "1a", 0.1876, 0, 0.875], ["Pt", "1a", 0.4369, 0, 0.3754], ["Pt", "1a", 0.6878, 0, 0.8757], ["Pt", "1a", 0.9385, 0, 0.3754], ["Pt", "1b", 0.0622, 0.5, 0.1241], ["Pt", "1b", 0.3116, 0.5, 0.6248], ["Pt", "1b", 0.562, 0.5, 0.1241], ["Pt", "1b", 0.8136, 0.5, 0.6255], ["Ga", "1a", 0.1248, 0, 0.2497], ["Ga", "1a", 0.375, 0, 0.75], ["Ga", "1a", 0.625, 0, 0.2499], ["Ga", "1a", 0.8752, 0, 0.7503], ["Ga", "1b", 0.2499, 0.5, 0.9997], ["Ga", "1b", 0.5, 0.5, 0.5002], ["Ga", "1b", 0.75, 0.5, 0.9999], ["Ga", "1b", 1.0001, 0.5, 0.5001]], "relaxed_in": "r²SCAN", "starting_structure": "a calculated one from the Open Quantum Materials Database"}, "values": {"mean_charges_e": {"Ta": 1.63, "Nb": 1.51, "Pt": -1.87, "Ga": 0.3}, "charges_of_unlike_sites_e": {"Pt1": -1.94, "Pt2": -1.84, "Pt3": -1.88, "Pt4": -1.84, "Pt5": -1.88, "Pt6": -1.91, "Pt7": -1.87, "Pt8": -1.84, "Ga1": 0.3, "Ga2": 0.3, "Ga3": 0.27, "Ga4": 0.3, "Ga5": 0.32, "Ga6": 0.29, "Ga7": 0.33, "Ga8": 0.32}, "mean_basin_volumes_Å3": {"Ta": 14.8, "Nb": 14.6, "Pt": 24.7, "Ga": 15.2}}, "ground_state": {"method": "r²SCAN", "program": "our DFT code", "energy_above_hull_meV_per_atom": 0, "magnetic_order": "none"}, "notes_on_the_results": {"notes": ["The remaining notes are on the crystal's structure and ground state.", "The ground state's band edges weren't searched for again with spin–orbit coupling, so its gap with that may be too wide."]}, "run_times": {"this_property": ["Our DFT code, r²SCAN single point with Bader charges (24 atoms, 100 k-points): 69 s on 16 vCPUs (Intel Xeon)."]}}